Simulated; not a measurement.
{"material": "amorphous SiO₂/largely crystalline HfO₂ with an oxide layer of Ta, at 3.6×10¹⁴ cations/cm²", "family": "thinner and thicker dipole layers between amorphous silica and largely crystalline hafnia", "design": {"dopant": "Ta", "codopant": null, "share": 50, "cations": 4}, "added_cations_1e14_per_cm2": {"Ta": 3.63}, "method": "Learned potentials made this structure. NEP89 quenched the two films, and PET-MAD relaxed them, and then, with every mass set to 25 u, melted the middle of the stack at 5000 K, held it at 3200 K for 4.5 ps, cooled it to 1400 K in 9 ps and then to 100 K, and relaxed it. r²SCAN at 500 eV (PAW, Γ point, dipole correction) then relaxed it for up to 12 steps, towards 0.12 eV/Å. Atoms tagged 0 stayed where the potentials put them, and those tagged 2 moved as one body. The undoped stacks' and crystalline oxides' values were calculated beforehand in the DFT code, with the same PAW files. A threshold shift is the vacuum step of a blank, which is the same stack with a layer of HfO₂, less this stack's. The blank's layer has as many cations as this one. What HSE06 adds to the blank is taken from a blank with eight. No cell was tested for whether bonds still join the silica to the hafnia.", "check_against_measurements": "At this dose the method failed its check. With La, Al and Y, mean shifts from the blank were 0.165 V off, where predicting no shift gives 0.166, though the three came out in the measured order. From the stack with no layer, which wasn't the check's zero, they were 0.05 V off. The measured values were interpolated or scaled from other doses, and the other elements and quantities are unchecked at this one. Measured with Ta alone, in other stacks: about +0.1 V from a cap of unknown dose (Sato et al., VLSI Symposium 2008).", "limits": "There is no silicon channel, gate metal or fixed charge, and the layer was put at the interface by hand. The potentials have no explicit long-range electrostatics. PET-MAD's energies favour large dipoles more than r²SCAN's do, so it probably exaggerates differences between layers. The slab's free faces can set its gap. The melt's height is fixed by an assumed volume for each oxide, which the added thickness mostly repeats.", "note": "This is one small glass. Its step scatters from glass to glass by 0.6 to 1.2 V, depending on the layer, so only the mean of many is a prediction. A state's shares are as the DFT code divides it among the atoms, and another division would give other shares.", "zero_of_the_shifts": "The blank only adds HfO₂ to HfO₂, which should shift nothing, yet its vacuum step lies 0.21 ± 0.05 V from that of the stack with no layer, for an unknown cause. So the zero of these shifts is unsure by about that much, and those from the blank were mostly more negative than the measured ones.", "threshold_shift_of_all_cells_V": {"mean": -0.264, "standard_error": 0.068, "cells": 128, "mean_from_the_stack_with_no_layer": -0.051}, "r2SCAN": {"vacuum_step_hafnia_less_silica_eV": 0.003, "slab_gap_eV": 2.746, "highest_filled_state_shares": {"O": 0.95, "Si": 0.0, "Hf": 0.05, "Ta": 0.0}, "lowest_empty_state_shares": {"O": 0.36, "Si": 0.03, "Hf": 0.02, "Ta": 0.59}, "threshold_shift_V": -1.601, "largest_force_left_eV_per_angstrom": 0.108, "dopants": {"Ta": {"effective_coordination_number": 4.61, "oxygen_bond_angstrom": 1.914, "share_of_its_oxygens_on_Si": 0.5, "share_of_its_oxygens_on_Hf": 0.5}}, "Si_O_Si_bridges": 40, "oxygens_on_one_Si": 16, "O_O_bonds": 0}, "structure_from_the_learned_potentials": {"cell_angstrom": [10.5, 10.5, 28.0], "elements": "O O Si O O Si O Si Si O O O Si O O O O O O O O O O Si O O O O O Si Si O Si Si O O O O Si O O O O Si Si O Si Si Si O O Si Si O Si O O O Si O O O Si O Si O O Si O O O Si O O Hf O O O Hf O Hf O O O O O O Hf O O Hf O O O O O Hf O Hf O Hf O Hf O Hf Hf O Hf Hf Hf O Hf O O Hf O O Hf O Hf O Hf O O O O O O O O Hf Hf O Hf O O O O Hf O Hf O O O O Ta Ta O O Ta O O O O O Ta O O", "tags": "10111001000001111011110001100110010111100010001010000010110100100001101012122121121112211211112112221122221222212121212211221221111211122221121211111111111111", "positions_angstrom": [[6.834, 6.706, 11.176], [4.267, 9.809, 8.685], [3.518, 1.522, 11.397], [10.14, 5.114, 13.308], [7.442, 4.665, 12.956], [1.011, 0.326, 6.638], [6.202, 9.382, 6.765], [7.441, 3.571, 14.21], [4.406, 6.244, 7.107], [1.91, 1.123, 5.537], [3.037, 5.492, 7.497], [6.726, 3.792, 5.077], [10.164, 8.204, 6.525], [1.158, 6.554, 9.82], [4.182, 3.717, 16.475], [2.998, 1.317, 9.87], [0.179, 2.556, 12.83], [7.624, 4.59, 7.495], [2.208, 9.422, 10.448], [6.883, 7.203, 13.735], [7.763, 4.303, 15.6], [5.007, 0.752, 11.35], [8.337, 10.475, 7.755], [10.288, 6.881, 9.067], [7.386, 8.302, 8.804], [1.894, 4.034, 9.225], [7.594, 1.867, 11.412], [5.408, 3.419, 7.359], [9.9, 5.67, 8.061], [2.112, 9.603, 12.096], [6.596, 6.033, 12.686], [10.489, 1.35, 7.343], [3.357, 1.663, 6.063], [1.937, 5.243, 10.275], [8.288, 2.269, 6.424], [0.717, 5.358, 16.749], [3.738, 3.035, 11.917], [5.63, 6.05, 17.421], [7.692, 7.826, 10.338], [9.252, 4.658, 5.573], [2.946, 2.609, 7.344], [0.332, 9.541, 5.912], [3.329, 8.689, 12.76], [2.288, 4.052, 7.673], [7.985, 3.82, 6.105], [8.599, 2.178, 9.059], [8.058, 3.011, 10.322], [4.647, 9.438, 7.144], [2.8, 10.319, 9.222], [0.233, 6.815, 5.89], [1.908, 10.267, 7.862], [6.268, 4.406, 8.348], [8.918, 1.454, 7.662], [4.84, 5.424, 5.741], [10.364, 3.986, 12.176], [10.433, 8.205, 8.139], [2.125, 8.956, 15.073], [6.726, 3.844, 9.815], [7.622, 9.087, 7.419], [9.189, 7.205, 10.233], [4.16, 0.255, 6.291], [5.475, 5.844, 8.315], [10.132, 2.234, 14.358], [4.175, 7.852, 6.897], [10.364, 5.351, 6.529], [8.543, 8.26, 6.366], [1.026, 4.237, 6.672], [3.147, 8.013, 14.234], [5.054, 5.504, 12.97], [4.233, 2.712, 5.147], [9.26, 3.895, 10.97], [5.255, 3.833, 5.762], [8.504, 2.327, 14.073], [6.74, 0.746, 22.862], [7.452, 2.185, 18.776], [6.743, 4.245, 22.872], [1.488, 0.743, 22.863], [3.929, 0.666, 15.547], [2.784, 9.486, 22.494], [10.447, 3.532, 15.337], [7.254, 6.242, 18.701], [9.51, 2.493, 21.103], [8.309, 0.271, 18.626], [5.816, 0.825, 19.309], [1.965, 1.758, 17.343], [9.181, 7.745, 22.915], [6.788, 5.992, 20.911], [2.317, 0.018, 16.526], [5.295, 4.122, 19.295], [6.785, 9.495, 20.905], [1.233, 5.934, 18.693], [8.541, 9.162, 14.982], [0.363, 7.688, 19.221], [6.573, 1.945, 17.041], [6.789, 2.502, 20.909], [3.101, 6.466, 17.909], [9.17, 4.348, 17.016], [1.536, 5.989, 20.911], [2.787, 2.489, 22.497], [6.74, 7.746, 22.864], [6.686, 9.588, 18.807], [9.487, 2.508, 17.898], [8.036, 9.492, 22.489], [4.256, 9.488, 21.103], [0.122, 0.743, 21.389], [8.037, 2.491, 22.493], [5.527, 7.856, 19.197], [8.037, 5.992, 22.496], [2.785, 5.987, 22.498], [0.122, 7.742, 21.39], [3.93, 7.739, 22.921], [10.499, 9.193, 14.729], [3.935, 4.238, 22.923], [4.496, 7.939, 15.169], [5.371, 7.74, 21.393], [6.196, 9.007, 16.86], [4.259, 5.99, 21.11], [5.137, 2.156, 15.779], [1.488, 7.739, 22.866], [0.125, 4.243, 21.393], [0.32, 9.547, 16.842], [9.913, 9.418, 18.596], [9.181, 0.74, 22.914], [9.508, 9.493, 21.097], [8.76, 6.221, 17.471], [3.929, 0.734, 22.916], [1.539, 2.499, 20.91], [3.305, 9.383, 17.751], [0.063, 4.395, 19.25], [2.499, 4.149, 18.742], [4.48, 7.884, 17.341], [5.376, 4.242, 21.397], [7.739, 4.224, 18.589], [0.875, 2.481, 18.746], [2.575, 0.663, 12.371], [4.261, 2.492, 21.109], [1.535, 9.49, 20.907], [9.184, 4.24, 22.917], [5.37, 0.74, 21.391], [5.984, 2.842, 14.142], [6.679, 8.763, 14.895], [1.492, 4.242, 22.871], [6.375, 10.365, 13.674], [9.509, 5.992, 21.107], [0.138, 7.134, 14.856], [0.864, 5.439, 14.792], [3.373, 4.758, 12.687], [0.699, 9.279, 12.772], [7.438, 9.274, 11.156], [4.158, 4.731, 18.009], [0.318, 0.622, 19.321], [2.544, 6.493, 13.952], [0.195, 0.81, 14.823], [2.308, 4.161, 14.113], [3.324, 5.672, 10.96], [6.683, 0.311, 11.932], [1.313, 4.509, 11.591], [8.19, 8.201, 18.901]]}, "structure_after_r2SCAN": {"cell_angstrom": [10.5, 10.5, 28.0], "elements": "O O Si O O Si O Si Si O O O Si O O O O O O O O O O Si O O O O O Si Si O Si Si O O O O Si O O O O Si Si O Si Si Si O O Si Si O Si O O O Si O O O Si O Si O O Si O O O Si O O Hf O O O Hf O Hf O O O O O O Hf O O Hf O O O O O Hf O Hf O Hf O Hf O Hf Hf O Hf Hf Hf O Hf O O Hf O O Hf O Hf O Hf O O O O O O O O Hf Hf O Hf O O O O Hf O Hf O O O O Ta Ta O O Ta O O O O O Ta O O", "tags": "10111001000001111011110001100110010111100010001010000010110100100001101012122121121112211211112112221122221222212121212211221221111211122221121211111111111111", "positions_angstrom": [[6.84, 6.652, 11.111], [4.267, 9.809, 8.685], [3.543, 1.486, 11.378], [10.11, 5.054, 13.24], [7.458, 4.517, 12.787], [1.011, 0.326, 6.638], [6.202, 9.382, 6.765], [7.469, 3.408, 14.035], [4.406, 6.244, 7.107], [1.91, 1.123, 5.537], [3.037, 5.492, 7.497], [6.726, 3.792, 5.077], [10.164, 8.204, 6.525], [1.178, 6.561, 9.785], [4.265, 3.567, 16.265], [3.008, 1.308, 9.85], [0.234, 2.512, 12.7], [7.624, 4.59, 7.495], [2.196, 9.397, 10.392], [7.007, 7.057, 13.666], [7.734, 4.145, 15.424], [5.036, 0.731, 11.321], [8.337, 10.475, 7.755], [10.288, 6.881, 9.067], [7.386, 8.302, 8.804], [1.898, 4.033, 9.218], [7.617, 1.857, 11.382], [5.408, 3.419, 7.359], [9.9, 5.67, 8.061], [2.135, 9.557, 12.036], [6.653, 5.925, 12.606], [10.489, 1.35, 7.343], [3.357, 1.663, 6.063], [1.969, 5.262, 10.251], [8.288, 2.269, 6.424], [0.692, 5.297, 16.618], [3.745, 3.006, 11.86], [5.653, 5.944, 17.231], [7.69, 7.817, 10.336], [9.252, 4.658, 5.573], [2.946, 2.609, 7.344], [0.332, 9.541, 5.912], [3.357, 8.618, 12.636], [2.288, 4.052, 7.673], [7.985, 3.82, 6.105], [8.599, 2.178, 9.059], [8.063, 3.013, 10.318], [4.647, 9.438, 7.144], [2.803, 10.317, 9.212], [0.233, 6.815, 5.89], [1.908, 10.267, 7.862], [6.268, 4.406, 8.348], [8.918, 1.454, 7.662], [4.84, 5.424, 5.741], [10.392, 3.96, 12.1], [10.433, 8.205, 8.139], [2.186, 8.889, 14.953], [6.729, 3.843, 9.805], [7.622, 9.087, 7.419], [9.198, 7.21, 10.229], [4.16, 0.255, 6.291], [5.475, 5.844, 8.315], [10.19, 2.15, 14.224], [4.175, 7.852, 6.897], [10.364, 5.351, 6.529], [8.543, 8.26, 6.366], [1.026, 4.237, 6.672], [3.195, 7.944, 14.112], [5.107, 5.43, 12.915], [4.233, 2.712, 5.147], [9.304, 3.896, 10.884], [5.255, 3.833, 5.762], [8.564, 2.188, 13.915], [6.796, 0.652, 22.679], [7.512, 2.095, 18.612], [6.799, 4.152, 22.689], [1.545, 0.65, 22.68], [4.0, 0.517, 15.435], [2.84, 9.392, 22.311], [10.456, 3.451, 15.204], [7.272, 6.161, 18.51], [9.566, 2.4, 20.92], [8.368, 0.181, 18.456], [5.868, 0.732, 19.122], [2.024, 1.688, 17.169], [9.238, 7.652, 22.732], [6.844, 5.898, 20.728], [2.379, -0.077, 16.428], [5.337, 4.014, 19.093], [6.841, 9.402, 20.722], [1.318, 5.84, 18.556], [8.588, 9.102, 14.86], [0.409, 7.579, 19.036], [6.656, 1.84, 16.861], [6.845, 2.408, 20.726], [3.14, 6.344, 17.673], [9.162, 4.273, 16.837], [1.593, 5.896, 20.728], [2.843, 2.396, 22.314], [6.797, 7.653, 22.681], [6.753, 9.503, 18.646], [9.528, 2.432, 17.729], [8.092, 9.398, 22.306], [4.313, 9.394, 20.92], [0.179, 0.65, 21.206], [8.093, 2.398, 22.31], [5.575, 7.752, 19.015], [8.093, 5.899, 22.313], [2.842, 5.894, 22.315], [0.178, 7.649, 21.207], [3.986, 7.646, 22.738], [10.54, 9.124, 14.637], [3.991, 4.144, 22.74], [4.55, 7.828, 15.016], [5.427, 7.646, 21.21], [6.247, 8.894, 16.716], [4.315, 5.896, 20.927], [5.222, 1.994, 15.601], [1.544, 7.646, 22.683], [0.182, 4.149, 21.21], [0.383, 9.464, 16.708], [9.964, 9.323, 18.463], [9.237, 0.646, 22.731], [9.564, 9.4, 20.914], [8.649, 6.15, 17.152], [3.985, 0.641, 22.733], [1.595, 2.406, 20.726], [3.361, 9.278, 17.643], [0.115, 4.319, 19.075], [2.551, 4.055, 18.545], [4.517, 7.78, 17.198], [5.432, 4.148, 21.214], [7.798, 4.15, 18.436], [0.917, 2.396, 18.565], [2.611, 0.607, 12.34], [4.318, 2.398, 20.926], [1.591, 9.397, 20.724], [9.241, 4.147, 22.734], [5.427, 0.646, 21.208], [6.04, 2.626, 13.907], [6.746, 8.64, 14.791], [1.548, 4.149, 22.688], [6.384, 10.287, 13.661], [9.565, 5.899, 20.924], [0.197, 7.082, 14.72], [0.88, 5.369, 14.692], [3.404, 4.738, 12.64], [0.716, 9.218, 12.676], [7.432, 9.254, 11.16], [4.214, 4.602, 17.79], [0.376, 0.537, 19.136], [2.578, 6.428, 13.833], [0.274, 0.74, 14.689], [2.331, 4.102, 14.041], [3.374, 5.655, 10.902], [6.703, 0.31, 11.946], [1.338, 4.543, 11.564], [8.247, 8.097, 18.742]]}, "run_times": ["melt and quench of 2 cells with the learned potential PET-MAD, 64 runs (158 atoms): 1,997 to 5,531 s each on 4 vCPUs (AMD EPYC, Intel Xeon).", "r²SCAN relaxation, 128 runs (158 atoms): 118 to 1,079 s each on 16 vCPUs (AMD EPYC, Intel Xeon).", "HSE06 single point, 4 runs (158 atoms): 459 to 984 s each on 16 vCPUs (AMD EPYC, Intel Xeon)."]}